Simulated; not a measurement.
{"formula": "Cs2UI5Br", "space_group": "Cm", "property": "electric field gradients and quadrupole couplings", "method": {"name": "r²SCAN+U (U = 1 eV on uranium)", "program": "dft", "known_error": "In our tests on 74 crystals, none a known magnet or with a U, 83 quadrupole couplings lay typically 10% from the measured ones, but small ones can be far off, and in four salts with nearly degenerate d orbitals Fe's Mössbauer splittings were mostly 1.6 to 3 times too large."}, "notes": ["The gradients are for atoms at rest. Vzz is the tensor's principal value of largest size. A coupling is the size of eQVzz/h, for the isotope's tabulated quadrupole moment Q (Stone, IAEA, INDC(NDS)-0833, 2021). A site's number counts its element's sites in the structure's order.", "Spin–orbit coupling is left out, which can move the gradients at and beside U and I. In our tests it moved some heavy elements' by next to nothing, and Bi's in Bi₂Se₃ by over half.", "The gradients are those of the magnetic state, whose order, uneven filling of the orbitals or slight distortion can give a site a gradient or an asymmetry that the structure's symmetry forbids. Where it makes a site's atoms differ, the largest is given. An NQR line leaves out the hyperfine field of that order, which would split it.", "The remaining notes are on the crystal's structure and ground state.", "The ground state's moments on uranium are the spins alone, without the orbital moments that spin–orbit coupling brings. The real moments on uranium, and their order, may be quite different, or they may vanish.", "In our tests on UO₂, CeO₂ and CeF₃, the gap in r²SCAN+U was about 1 to 3 eV too narrow (against the measured gaps in Chen and Kaltsoyannis, J. Phys. Chem. C 126, 11426, 2022; Lukens et al., Chemical Science, 2023; and Itoh et al., Journal of Luminescence, 2009).", "With spin–orbit coupling a gap in r²SCAN+U is usually too narrow, so it needn't be nearer the real one than the gap without.", "r²SCAN+U can choose the wrong magnetic order, or give one to a crystal that really has none."], "caution": "Some of these results are doubtful; see the notes after them.", "structure": {"cell": {"a": 14.432, "b": 8.511, "c": 8.709, "beta": 126.74}, "sites": [["Cs", "2a", 0, 0, 0], ["Cs", "2a", 0.4969, 0, 0.4683], ["U", "2a", 0.2453, 0, 0.7228], ["I", "2a", 0.5033, 0, 0.0196], ["I", "4b", 0.2285, 0.2487, 0.9547], ["I", "4b", 0.2699, 0.2502, 0.5012], ["Br", "2a", 0.0089, 0, 0.4457]], "relaxed_in": "r²SCAN+U (U = 1 eV on uranium)", "starting_structure": "a calculated one from the Alexandria database"}, "values": {"sites": {"Cs1": {"Vzz_1e21_V_per_m2": -0.61, "asymmetry": 0.83, "isotope": "133Cs", "quadrupole_coupling_size_MHz": 0.051, "highest_NQR_line_MHz": 0.01}, "Cs2": {"Vzz_1e21_V_per_m2": -1.24, "asymmetry": 0.54, "isotope": "133Cs", "quadrupole_coupling_size_MHz": 0.103, "highest_NQR_line_MHz": 0.021}, "U": {"Vzz_1e21_V_per_m2": null}, "I1": {"Vzz_1e21_V_per_m2": 11.0, "asymmetry": 0.22, "isotope": "127I", "quadrupole_coupling_size_MHz": 184, "highest_NQR_line_MHz": 54.6}, "I2": {"Vzz_1e21_V_per_m2": 10.5, "asymmetry": 0.09, "isotope": "127I", "quadrupole_coupling_size_MHz": 174, "highest_NQR_line_MHz": 52.1}, "I3": {"Vzz_1e21_V_per_m2": 10.6, "asymmetry": 0.21, "isotope": "127I", "quadrupole_coupling_size_MHz": 177, "highest_NQR_line_MHz": 52.6}, "Br": {"Vzz_1e21_V_per_m2": 6.32, "asymmetry": 0.19, "Vzz_axis": "towards a neighbouring U", "isotope": "79Br", "quadrupole_coupling_size_MHz": 47.2, "highest_NQR_line_MHz": 23.7}}}, "ground_state": {"method": "r²SCAN+U", "program": "dft", "energy_above_hull_meV_per_atom": 1, "magnetic_order": "antiferromagnetic", "kind_of_order_is_decided_in_this_method": false}, "notes_on_the_results": {"notes": ["In 10²¹ V/m², Vzz comes out as +6.25 (asymmetry 0.64) at U. That isn't given as a value, since the f shell may be partly filled, and this calculation can't be relied on for which of its orbitals are filled.", "By Löwdin's projections, Br's p orbital along the axis of Vzz holds 1.71 electrons, and the two across it 1.80 each on average. These counts move charge from anions to cations, so they compare only between sites with like neighbours, and to about 0.03 electron. In our tests an imbalance of under 0.2 electron followed the gradient poorly.", "Where the asymmetry is near 1, Vzz's sign and axis say little.", "The remaining notes are on the crystal's structure and ground state.", "The crystal's relaxation began in space group I4mm with 9 atoms in the primitive cell, and didn't keep that symmetry.", "The magnetic order is undecided, since the lowest states are too close to rank with confidence. The spins lie 8.4 Å or more apart and hardly couple, so they would be paramagnetic at all but the lowest temperatures.", "The gap depends on the order: in r²SCAN+U and on the same k-points, another state, with a net moment of 2.0 μB per formula unit, has a gap that is 0.14 eV narrower.", "The electrons with a U may settle in several states, and this is the lowest that a search found in this cell. An order of f orbitals can distort a crystal far more here than it really does."]}, "run_times": {"this_property": ["r²SCAN+U single point with electric field gradients (18 atoms, 54 k-points, spin-polarised): 2.3 min on 16 vCPUs (Intel Xeon).", "r²SCAN+U single point (18 atoms, 54 k-points, spin-polarised): 1.8 min on 16 vCPUs (Intel Xeon).", "Together these used 66 vCPU-minutes."]}}